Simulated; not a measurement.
{"formula": "Zn2SnTa2O8", "space_group": "C2/c", "property": "band gap under pressure", "method": {"name": "r²SCAN, from cells of slightly less and more volume with the shape and atoms relaxed, at 0 K", "program": "dft", "known_error": "In our tests of r²SCAN on nine mostly stiff crystals without moments, the gap's dE/d ln V was on average 1.0 eV from the measured one and its dE/dP 7 meV per GPa, though a soft crystal's error per GPa can be many times that."}, "notes": ["The slopes leave out spin–orbit coupling, which can change them.", "The remaining notes are on the crystal's structure and ground state.", "The gap in r²SCAN is typically 20 to 30% too narrow, by our tests."], "caution": "Some of these results are doubtful; see the notes after them.", "values": {"gap_slope_with_pressure_meV_per_GPa": null, "gap_slope_with_log_volume_eV": null, "least_direct_gap_slope_with_log_volume_eV": null, "hydrostatic_bulk_modulus_GPa": 121}, "structure": {"cell": {"a": 20.809, "b": 5.871, "c": 5.381, "beta": 92.55}, "sites": [["Zn", "8f", 0.2211, 0.151, 0.2226], ["Sn", "4e", 0, 0.185, 0.25], ["Ta", "8f", 0.126, 0.3408, 0.7149], ["O", "8f", 0.0692, 0.1136, 0.6157], ["O", "8f", 0.0822, 0.4126, 0.0193], ["O", "8f", 0.1825, 0.3877, 0.4173], ["O", "8f", 0.199, 0.1496, 0.8539]], "relaxed_in": "r²SCAN", "starting_structure": "a calculated one from the Materials Project"}, "ground_state": {"method": "r²SCAN", "program": "dft", "energy_above_hull_meV_per_atom": 73, "band_gap_eV": 2.95, "band_gap_with_spin_orbit_eV": 2.92, "magnetic_order": "none"}, "notes_on_the_results": {"notes": ["With 2% less and more volume (steps of 0.02 in ln V), and the shape and atoms relaxed, the pressure changes by +2.51 and −2.32 GPa, which is a bulk modulus of 121 GPa. Each 1% of volume changes a by 0.41%, b by 0.27% and c by 0.31%, and the angles too.", "The r²SCAN gap changes by −82 meV when squeezed and by +51 meV when stretched. Those make no single slope. The squeezed side alone gives a dE/d ln V of 4.11 eV and the stretched side 2.55, and neither counts as a result.", "The least direct gap changes by −61 meV when squeezed and by +43 meV when stretched. Those make no single slope. The squeezed side alone gives a dE/d ln V of 3.06 eV and the stretched side 2.15, and neither counts as a result.", "A small strain leads to a lower energy, so the structure may be unstable, and these results are for it with its symmetry kept."]}, "run_times": {"this_property": ["r²SCAN relaxation in a fixed cell, 7 runs (26 atoms, 128 k-points): from 26 s (4 steps) to 84 s (5 steps) on 16 vCPUs (Intel Xeon), summing to 7.7 min.", "r²SCAN single point with band energies, 3 runs (26 atoms, 36 k-points): from 15 s (bands at 50 k-points) to 19 s (bands at 49 k-points) on 16 vCPUs (Intel Xeon), summing to 52 s.", "Together these used 2.3 vCPU-hours."]}}